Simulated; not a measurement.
{"formula": "MnInO3", "space_group": "P6_3/mmc", "property": "shifts of the vibrations at Γ with pressure", "method": {"name": "harmonic modes at Γ, from force constants by displacements in r²SCAN+U, in cells with 2% less and more volume, with the shape and atoms relaxed, in the same magnetic order", "program": "The DFT code, with our own scripts for the modes and their slopes", "known_error": "We haven't tested a magnet's slopes against measurement, but in 14 insulators without moments, half of 62 measured slopes, all under 10 cm⁻¹ per GPa, were met within 0.4."}, "notes": ["A Grüneisen parameter is −d ln ν/d ln V, and a slope is that times the frequency over the bulk modulus, both at zero pressure and 0 K.", "In our tests, two codes' Grüneisen parameters differed by up to 0.15 for lines above 170 cm⁻¹, and mostly by up to 0.4 for those from 90 to 150, and none under 90 was compared. For a line near 90 cm⁻¹ that pressure softens fast, they were −5.9 and −4.4.", "Polar modes are taken at their transverse frequencies.", "The magnetic order lowers the symmetry, and so splits some lines. Their means are given.", "The remaining notes are on the crystal's structure and ground state.", "Another structure of this formula, one from the Materials Project in space group P6_3cm, lies 6 meV per atom below the crystal.", "A real form can lie above another if it is made at high pressure or temperature. DFT can also misrank two forms, as r²SCAN puts rutile above anatase, and hcp Co above bcc.", "In our tests on oxides, the gap in r²SCAN with a U missed measured ones by 0.5 eV on average, and was about as often too wide as too narrow.", "r²SCAN+U can choose the wrong magnetic order, or give one to a crystal that really has none."], "caution": "Some of these results are doubtful; see the notes after them.", "structure": {"cell": {"a": 3.403, "c": 11.599}, "sites": [["Mn", "2c", "1/3", "2/3", 0.25], ["In", "2a", 0, 0, 0], ["O", "2b", 0, 0, 0.25], ["O", "4f", "1/3", "2/3", 0.0852]], "relaxed_in": "r²SCAN+U (U = 1.7 eV on Mn)", "starting_structure": "a calculated one from the Materials Project"}, "values": {"highest_mode_slope_cm-1_per_GPa": 5.8, "highest_mode_gruneisen_parameter": 1.52, "least_gruneisen_parameter_of_modes_from_50_cm-1": 0.5, "modes": [{"frequency_cm-1": 89, "symmetry": "E2u", "allowed_in": "neither Raman nor infrared", "gruneisen_parameter": 0.5, "slope_cm-1_per_GPa": 0.2, "kinetic_energy_and_motion": "In 87%"}, {"frequency_cm-1": 134, "symmetry": "E2g", "allowed_in": "Raman", "gruneisen_parameter": 0.8, "slope_cm-1_per_GPa": 0.6, "kinetic_energy_and_motion": "Mn 76%, O 24%"}, {"frequency_cm-1": 162, "symmetry": "A2u", "allowed_in": "infrared", "gruneisen_parameter": 2.0, "slope_cm-1_per_GPa": 1.8, "kinetic_energy_and_motion": "O 52%, In 37%"}, {"frequency_cm-1": 163, "symmetry": "E1u", "allowed_in": "infrared", "gruneisen_parameter": 0.9, "slope_cm-1_per_GPa": 0.8, "kinetic_energy_and_motion": "Mn 51%, In 37%"}, {"frequency_cm-1": 164, "symmetry": "B2u", "allowed_in": "neither Raman nor infrared", "gruneisen_parameter": 1.6, "slope_cm-1_per_GPa": 1.4, "kinetic_energy_and_motion": "In 95%"}, {"frequency_cm-1": 176, "symmetry": "B1g", "allowed_in": "neither Raman nor infrared", "gruneisen_parameter": 1.92, "slope_cm-1_per_GPa": 1.8, "kinetic_energy_and_motion": "Mn 51%, O 49%"}, {"frequency_cm-1": 305, "symmetry": "E1u", "allowed_in": "infrared", "gruneisen_parameter": 5.01, "slope_cm-1_per_GPa": 8.1, "kinetic_energy_and_motion": "O 81%, Mn 19%; stretches Mn–O"}, {"frequency_cm-1": 305, "symmetry": "E2g", "allowed_in": "Raman", "gruneisen_parameter": 5.0, "slope_cm-1_per_GPa": 8.1, "kinetic_energy_and_motion": "O 80%, Mn 20%; stretches Mn–O"}, {"frequency_cm-1": 377, "symmetry": "E2u", "allowed_in": "neither Raman nor infrared", "gruneisen_parameter": 1.87, "slope_cm-1_per_GPa": 3.7, "kinetic_energy_and_motion": "O 87%"}, {"frequency_cm-1": 385, "symmetry": "E1g", "allowed_in": "Raman", "gruneisen_parameter": 1.53, "slope_cm-1_per_GPa": 3.1, "kinetic_energy_and_motion": "O 100%"}, {"frequency_cm-1": 399, "symmetry": "E1u", "allowed_in": "infrared", "gruneisen_parameter": 1.57, "slope_cm-1_per_GPa": 3.3, "kinetic_energy_and_motion": "O 85%"}, {"frequency_cm-1": 403, "symmetry": "A2u", "allowed_in": "infrared", "gruneisen_parameter": 0.83, "slope_cm-1_per_GPa": 1.8, "kinetic_energy_and_motion": "Mn 53%, O 39%"}, {"frequency_cm-1": 407, "symmetry": "B1g", "allowed_in": "neither Raman nor infrared", "gruneisen_parameter": 0.53, "slope_cm-1_per_GPa": 1.1, "kinetic_energy_and_motion": "O 70%, Mn 30%"}, {"frequency_cm-1": 407, "symmetry": "E2g", "allowed_in": "Raman", "gruneisen_parameter": 1.32, "slope_cm-1_per_GPa": 2.8, "kinetic_energy_and_motion": "O 96%"}, {"frequency_cm-1": 505, "symmetry": "A2u", "allowed_in": "infrared", "gruneisen_parameter": 2.06, "slope_cm-1_per_GPa": 5.5, "kinetic_energy_and_motion": "O 87%; stretches Mn–O"}, {"frequency_cm-1": 645, "symmetry": "B2u", "allowed_in": "neither Raman nor infrared", "gruneisen_parameter": 1.48, "slope_cm-1_per_GPa": 5.1, "kinetic_energy_and_motion": "O 95%; stretches Mn–O"}, {"frequency_cm-1": 665, "symmetry": "A1g", "allowed_in": "Raman", "gruneisen_parameter": 1.5, "slope_cm-1_per_GPa": 5.3, "kinetic_energy_and_motion": "O 100%; stretches Mn–O"}, {"frequency_cm-1": 721, "symmetry": "B1g", "allowed_in": "neither Raman nor infrared", "gruneisen_parameter": 1.52, "slope_cm-1_per_GPa": 5.8, "kinetic_energy_and_motion": "O 81%, Mn 19%; stretches Mn–O"}], "bulk_modulus_GPa": 189, "percent_change_of_axes_for_1_percent_of_volume": {"a": 0.34, "c": 0.32}}, "ground_state": {"method": "r²SCAN+U", "program": "dft", "energy_above_hull_meV_per_atom": 7, "magnetic_order": "antiferromagnetic", "kind_of_order_is_decided_in_this_method": false}, "notes_on_the_results": {"notes": ["In frozen waves, with the same functional and other k-points, the mode nearest to the one at 305 cm⁻¹ lies at 318, so that frequency is doubtful.", "Its harmonic spectrum, by frozen waves, has a mode of 41i cm⁻¹ at M, so the crystal may distort at 0 K, and all of this is for the undistorted structure.", "The remaining notes are on the crystal's structure and ground state.", "The magnetic order is undecided, since the states that were compared may fill their orbitals differently.", "In rougher runs, whose k-points may differ, another magnetic order lies only 1.0 meV per Mn below the one that is given, and has a gap in r²SCAN+U that is about 0.4 eV wider.", "In its magnetic order, a distortion strains the crystal by up to 0.6%, which is averaged out in the structure that is given."]}, "run_times": {"this_property": ["r²SCAN+U relaxation in a fixed cell, 6 runs (20 atoms, 180 k-points, spin-polarised): from 17 s (2 steps) to 35 s (4 steps) on 16 vCPUs, summing to 2.5 min.", "r²SCAN+U finite-difference Γ-point phonons with their ground state, 3 runs (20 atoms, 96 k-points, spin-polarised): 2.2 to 5.8 min each on 16 vCPUs (AMD EPYC), summing to 11 min.", "Together these used 3.5 vCPU-hours."]}}